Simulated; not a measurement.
{"what": "The passage of one Cd atom through monolayer h-BN with no defect.", "series": ["Metals through monolayer h-BN with no defect (the metal changes)", "Cd through openings in monolayer h-BN (the opening changes)", "Cd through sheets with no defect (the sheet changes)"], "method": "Plane-wave PAW DFT in our DFT code, with a smooth cutoff about 510 eV, Gaussian smearing of 0.01 eV, a dipole correction and a search for lower electronic states at each minimum and top. Structures, and every value that names no other method, are from r²SCAN+rVV10 on Γ alone, at its own lattice constant. The values of HSE06+rVV10, rev-vdW-DF2, RPBE are single points at those structures, and not their own minima or saddles. HSE06's rVV10 has our DFT code's own fitted damping. RPBE has no dispersion. The periodic cell is neutral, with one guest, and the sheet free-standing, with no substrate, metal film or field. Energies are static, with no zero-point or thermal terms, and with collinear spin and no spin–orbit coupling.", "search": "The learned potential PET-MAD-S 1.6 proposed the structures: it dropped the atom on up to ten spots of each face (or of one, where they're alike) and put it at 16 random places in the sheet, all within 2.3 Å of the cell's middle, and relaxed 8 ways through, of which 3 had their minima relaxed in DFT. The minima and tops given here were then relaxed in r²SCAN+rVV10, with every atom free and the cell fixed, the tops by a climbing elastic band. The atom was also dropped on any of the usual sites that those lacked in r²SCAN+rVV10 itself. The path is the lowest over all those hops, which may be joined through copies by symmetry. Hops that looked far lower than the highest weren't climbed. No path was tried on which the atom stays behind in place of one of the sheet's, so a lower route may exist.", "lab_check": "The barriers are unchecked, as we found no measured one for a metal's passage through a known opening. Against related measurements, mostly on supported sheets or bulk crystals, r²SCAN+rVV10 missed two of our marks. Taking a top under the free atom's energy plus 0.3 eV as passable, it gave 4 of 5 reported outcomes (3 of them inferred with DFT's help), but not the only one that was blocked, Au at bilayer silica. For K on graphene it gave a binding 46% (0.46 eV) stronger, and a height just over 7% lower, than those on graphite, against marks of 25% and 7%. It met our marks on 6 bond lengths in graphene's holes (1.2% off on average; 4 are EXAFS fits of N-doped carbon powders) and on adatoms' sites and magnetism (5 of 6 right, but not Co's site).", "known_errors": "The search can miss a lower path or minimum. A second one, with other random starts and twice the effort, moved 5 of 58 random cases' barriers by over 0.1 eV: one down by 0.4 eV (53%), and four up by 8 to 14%. Another learned potential led DFT to a barrier over 0.1 eV lower in 2 of 27 (by 4 to 5%), and to such a deeper minimum in 1 of 28 (by 7% of its binding). Cells about twice as large moved 10 barriers by 0.05 eV on average (1.5% of their mean, but 45% of the smallest), and their binding energies by up to 7%, though the cases that depend most on the k-mesh weren't among them. In 4 cases VASP, on the same structures, differed by up to 0.02 eV in the barrier (at most 8%) and up to 0.13 eV in the binding energy (29% of that one).", "definitions": "A minimum counts if the guest has pulled none of the sheet's atoms from its place, or else only where no other was found. A landing is the lowest such one that an atom dropped from that side relaxed into, which can lie within the sheet, or at which the proposed paths stopped at over 0.5 Å from the middle on that side, if the way from there has the same top. A barrier is the path's top over that landing, so it leaves out the energy to get away again afterwards. The binding energy is the free atom's and the empty sheet's, less that of the deepest minimum that counts, which needn't lie on the path. A height is over the sheet's middle plane, as that lies about the atom. The solid metal is hcp Cd.", "empty_sheet": {"cell": "B36N36", "unstrained_lattice_constant_A": 2.499, "faces_are_alike": true, "widest_straight_channel_radius_to_the_nuclei_A": 1.44, "buckling_A": 0.01, "cell_moment_muB": {"r²SCAN+rVV10": 0.0, "HSE06+rVV10": 0.0, "rev-vdW-DF2": 0.0, "RPBE": 0.0}, "highest_filled_and_lowest_empty_level_from_the_upper_vacuum_eV": {"r²SCAN+rVV10": [-6.04, -0.84], "HSE06+rVV10": [-6.58, -1.03]}}, "free_atom_moment_muB": {"r²SCAN+rVV10": 0.0, "HSE06+rVV10": 0.0, "rev-vdW-DF2": 0.0, "RPBE": 0.0}, "energies": {"barrier_from_above_eV": {"r²SCAN+rVV10": 10.56, "HSE06+rVV10": 10.9, "rev-vdW-DF2": 10.48, "RPBE": 10.36}, "binding_energy_eV": {"r²SCAN+rVV10": 0.17, "HSE06+rVV10": 0.16, "rev-vdW-DF2": 0.13, "RPBE": -0.12}, "top_over_the_free_atom_eV": {"r²SCAN+rVV10": 10.39, "HSE06+rVV10": 10.74, "rev-vdW-DF2": 10.34, "RPBE": 10.48}, "deepest_minimum_over_the_solid_metal_eV": {"r²SCAN+rVV10": 1.15}, "top_over_the_solid_metal_eV": {"r²SCAN+rVV10": 11.72}}, "agreement": {"barrier_from_above": "The 4 functionals span 0.54 eV (5% of r²SCAN+rVV10's value), and agree on the sign.", "binding_energy": "The 4 functionals span 0.29 eV (171% of r²SCAN+rVV10's value), and differ in sign.", "top_over_the_free_atom": "The 4 functionals span 0.40 eV (4% of r²SCAN+rVV10's value), and agree on the sign."}, "rates": {"about": "log₁₀ of the passages a second of an atom at the upper landing, by Arrhenius's law with an assumed, and not calculated, attempt frequency of 10¹³ per second. It leaves out getting away on the far side, and the atom's leaving by easier ways.", "at_100_C": {"r²SCAN+rVV10": -129.6, "HSE06+rVV10": -134.2, "rev-vdW-DF2": -128.5, "RPBE": -126.9, "spread_in_decades": 7.3}, "at_400_C": {"r²SCAN+rVV10": -66.1, "HSE06+rVV10": -68.6, "rev-vdW-DF2": -65.5, "RPBE": -64.6, "spread_in_decades": 4.0}}, "landing_from_above": {"height_A": 3.32, "nearest_neighbours_A": {"N": [3.6, 3.63, 3.64], "B": [3.6, 3.61, 3.65]}, "guest_hirshfeld_moment_muB": 0.0, "guest_bader_charge_e": 0.03, "largest_move_of_a_sheet_atom_A": 0.04, "cell_moment_muB": {"r²SCAN+rVV10": 0.0, "HSE06+rVV10": 0.0, "rev-vdW-DF2": 0.0, "RPBE": 0.0}, "highest_filled_and_lowest_empty_level_from_the_upper_vacuum_eV": {"r²SCAN+rVV10": [-5.71, -1.11], "HSE06+rVV10": [-5.84, -1.13]}}, "top_of_the_path": {"height_A": 0.59, "nearest_neighbours_A": {"N": [2.07, 2.26], "B": [2.08, 2.25, 2.38]}, "guest_hirshfeld_moment_muB": 0.0, "guest_bader_charge_e": 0.63, "sheet_bonds_opened": ["B–N from 1.44 to 3.81 Å", "B–N from 1.44 to 3.55 Å"], "largest_move_of_a_sheet_atom_A": 2.77, "cell_moment_muB": {"r²SCAN+rVV10": 0.0, "HSE06+rVV10": 0.0, "rev-vdW-DF2": 0.0, "RPBE": 0.0}, "highest_filled_and_lowest_empty_level_from_the_upper_vacuum_eV": {"r²SCAN+rVV10": [-4.52, -2.69], "HSE06+rVV10": [-4.99, -2.48]}, "energy_of_bending_the_sheet_alone_eV": 12.28}, "path": {"about": "From above to below, in r²SCAN+rVV10. Energies count from the landing from above, and the images' include the smearing's entropy.", "steps": [{"minimum_eV": 0.0, "height_A": 3.32, "nearest_neighbours_A": {"N": [3.6, 3.63, 3.64], "B": [3.6, 3.61, 3.65]}}, {"hop": "climbed", "top_eV": 10.56, "images_height_A": [3.32, 3.14, 2.14, 0.59, -1.3, -2.08, -2.72, -3.29, -3.32], "images_eV": [0.0, 0.44, 8.75, 10.56, 9.05, 5.61, 0.72, 0.03, 0.0], "images_cell_moment_muB": [0, 0, 0, 0, 0, 0, 0, 0, 0]}, {"minimum_eV": 0.0, "height_A": -3.32, "nearest_neighbours_A": {"N": [3.6, 3.63, 3.64], "B": [3.6, 3.61, 3.65]}}], "higher_paths_tops_eV": [10.59, 11.35]}, "structures": {"about": "Cartesian positions in Å, from r²SCAN+rVV10, of the guest and of 24 of the sheet's atoms about its way.", "cell": [[14.996, 0.0, 0.0], [-7.498, 12.987, 0.0], [0.0, 0.0, 14.0]], "empty": ["B 0.00 1.44 0.00", "N 1.25 0.72 0.00", "B -1.25 3.61 0.00", "N 0.00 2.89 0.00", "B 2.50 -2.89 0.00", "B 1.25 -0.72 0.00", "N 2.50 -1.44 0.00", "B 2.50 1.44 0.00", "N 3.75 0.72 0.00", "B 1.25 3.61 0.00", "N 2.50 2.89 0.00", "B 3.75 -0.72 0.00", "N -3.75 0.72 0.00", "B -2.50 -2.89 0.00", "N -1.25 -3.61 0.00", "B -3.75 -0.72 0.00", "N -2.50 -1.44 0.00", "B -2.50 1.44 0.00", "N -1.25 0.72 0.00", "N -2.50 2.89 0.00", "B 0.00 -2.89 0.00", "N 1.25 -3.61 0.00", "B -1.25 -0.72 0.00", "N 0.00 -1.44 0.00"], "landing_from_above": ["Cd -0.01 -0.08 3.29", "B 0.00 1.44 -0.02", "N 1.25 0.72 -0.03", "B -1.25 3.61 0.01", "N 0.00 2.89 0.00", "B 2.50 -2.89 -0.01", "B 1.25 -0.72 -0.03", "N 2.50 -1.44 -0.01", "B 2.50 1.44 -0.01", "N 3.75 0.72 0.00", "B 1.25 3.61 0.00", "N 2.50 2.89 0.00", "B 3.75 -0.72 -0.01", "N -3.75 0.72 0.00", "B -2.50 -2.89 -0.01", "N -1.25 -3.61 -0.01", "B -3.75 -0.72 0.00", "N -2.50 -1.44 -0.01", "B -2.50 1.44 -0.01", "N -1.25 0.72 -0.03", "N -2.50 2.89 0.00", "B 0.00 -2.89 -0.02", "N 1.25 -3.61 -0.01", "B -1.25 -0.72 -0.03", "N 0.00 -1.44 -0.04"], "top_of_the_path": ["Cd -0.27 -0.75 1.18", "B 0.03 1.55 -0.20", "N 1.31 0.81 -0.40", "B -1.24 3.66 -0.22", "N 0.03 2.97 -0.42", "B 2.47 -2.83 0.30", "B 1.40 -0.57 -0.05", "N 2.55 -1.40 -0.05", "B 2.56 1.51 -0.52", "N 3.80 0.76 -0.44", "B 1.28 3.67 -0.55", "N 2.54 2.95 -0.60", "B 3.79 -0.68 -0.24", "N -3.69 0.71 0.51", "B -2.58 -3.01 0.37", "N -1.29 -3.63 0.31", "B -3.80 -0.74 0.64", "N -2.78 -1.72 1.16", "B -2.41 1.49 0.31", "N -1.14 0.91 0.29", "N -2.47 2.93 0.03", "B -0.12 -3.12 1.09", "N 1.24 -3.58 0.67", "B -1.84 -2.04 2.13", "N -0.68 -2.59 2.43"]}, "run_times": ["relaxation with r²SCAN+rVV10 in our DFT code (2 atoms): 4 s on 8 vCPUs (AMD EPYC).", "starting structures, relaxed by the learned potential PET-MAD-S 1.6 (72 atoms): 69 s on 4 vCPUs (AMD EPYC).", "r²SCAN+rVV10 relaxations in our DFT code, with searches for lower electronic states, 7 runs (72 to 73 atoms): 25 to 308 s each on 16 vCPUs (AMD EPYC, Intel Xeon).", "a search for resting places and paths, by the learned potential PET-MAD-S 1.6 (73 atoms): 462 s on 8 vCPUs (AMD EPYC).", "r²SCAN+rVV10 climbing elastic band in our DFT code, with a search for lower electronic states at its top, 3 runs (73 atoms): 199 to 244 s each on 16 vCPUs (AMD EPYC).", "single points in our DFT code, with searches for lower electronic states, by r²SCAN+rVV10, rev-vdW-DF2, RPBE, 4 runs (1 to 73 atoms): 33 to 69 s each on 16 vCPUs (AMD EPYC, Intel Xeon).", "HSE06+rVV10 single point in our DFT code, started from r²SCAN+rVV10's, with searches for lower electronic states, 4 runs (1 to 73 atoms): 11 to 20 s each on one H200.", "single points in our DFT code, with searches for lower electronic states, by r²SCAN+rVV10 (72 atoms): 41 s on 16 vCPUs (AMD EPYC).", "r²SCAN+rVV10 relaxation of the solid metal in our DFT code (2 atoms): 16 s on 8 vCPUs (Intel Xeon)."]}